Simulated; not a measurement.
{"formula": "Pd9Cu2Te", "space_group": "P4/mmm", "property": "orbital make-up of the electronic states", "method": {"name": "r²SCAN, with Löwdin's projections of the states", "program": "our DFT code", "known_error": "In our tests on 61 crystals, our DFT code and VASP agreed within 0.05 eV on a centre and 1 point on a share nine times in ten, but another choice of orbitals often changes a share by 10 to 60% of itself, and typically moves a centre by 0.1 eV, or by 0.3 for an early metal's d and 0.7 for a metal's p."}, "notes": ["Our DFT code projects the states on free atoms' orbitals, made orthogonal by Löwdin's method, and our own script averages over energy, so counts and shares are approximate.", "A shell's centre is the mean energy of the middle 80% of its filled states, over all its element's atoms, and its marks are the means around their 10% and 90% points. Its count includes its share of the bonds, so a formally empty shell has one too.", "Energies are from the Fermi level, and states are counted down to −12 eV, or −17 for Te 5s and Te 5p. A shell may have gaps between its marks, so its centre is a mean and needn't be a level. Weight in a distant band can pull a mark far out, and the centre too.", "Densities of states are of both spins, and are converged to about 5%, except beside narrow peaks and in dips. Those at the Fermi level are averaged over about 0.1 eV, so beside a steep edge they take in its tail.", "The rest of the states lies in shells that aren't named, such as most elements' outer s, or in no orbital, as between the atoms. Most metals' empty p shells aren't projected on, so their neighbours' counts and shares take in part of that weight.", "These states are calculated without spin–orbit coupling, which would split Te 5p."], "caution": "The crystal's structure or ground state is in some doubt; see the notes after the results.", "structure": {"cell": {"a": 3.952, "c": 11.508}, "sites": [["Pd", "1a", 0, 0, 0], ["Pd", "2e", 0, 0.5, 0.5], ["Pd", "2g", 0, 0, 0.3407], ["Pd", "4i", 0, 0.5, 0.1793], ["Cu", "2h", 0.5, 0.5, 0.3416], ["Te", "1c", 0.5, 0.5, 0]], "relaxed_in": "r²SCAN", "starting_structure": "a calculated one from the Alexandria database"}, "values": {"filled_shells": {"Pd 4d": {"electrons_per_atom": 9.3, "centre_eV": -2.66, "lower_mark_eV": -4.7, "upper_mark_eV": -0.7}, "Cu 3d": {"electrons_per_atom": 9.8, "centre_eV": -2.07, "lower_mark_eV": -3.6, "upper_mark_eV": -0.8}, "Te 5s": {"electrons_per_atom": 1.8, "centre_eV": -12.38, "lower_mark_eV": -13.7, "upper_mark_eV": -2.7}, "Te 5p": {"electrons_per_atom": 3.8, "centre_eV": -5.48, "lower_mark_eV": -7.0, "upper_mark_eV": -1.4}}, "states_at_the_fermi_level_per_eV_per_atom": 1.0, "mean_states_per_eV_per_atom_in_ranges_from_the_fermi_level": {"−1.5 to 0 eV": 1.61, "−0.3 to 0 eV": 1.0, "0 to 0.3 eV": 0.76, "0 to 1.5 eV": 0.4}, "shares_at_the_fermi_level_percent": {"Pd 4d": 80, "Te 5p": 5, "Cu 3d": 4, "the rest": 10}, "states_at_the_fermi_level_per_eV_per_atom_of_its_element": {"Pd 4d": 1.07, "Cu 3d": 0.23, "Te 5s": 0.053, "Te 5p": 0.64}}, "ground_state": {"method": "r²SCAN", "program": "our DFT code", "energy_above_hull_meV_per_atom": 50, "magnetic_order": "ferromagnetic", "kind_of_order_is_decided_in_this_method": false}, "notes_on_the_results": {"notes": ["Within 1.5 eV of the Fermi level the density of states, per eV and atom and averaged over about 0.1 eV, is highest (2.18) at −0.75 eV. Within 1.5 eV of the Fermi level it is lowest (0.23) at +0.80 eV.", "The remaining notes are on the crystal's structure and ground state.", "The magnetic order is undecided, since the lowest states are too close to rank with confidence. DFT often gives a metal weak moments that the real one lacks, so this one's may not be real.", "Spin–orbit coupling takes the ground state's largest spin moment from 0.16 to 0.06 μB."]}, "run_times": {"this_property": ["Our DFT code, r²SCAN single point with density of states, 2 runs (12 atoms, 1,734-point k-mesh for the density of states, spin-polarised): 69 s (243 k-points) and 1.7 min (980 k-points) on 16 vCPUs (AMD EPYC)."]}}